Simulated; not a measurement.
{"formula": "MnCu5Au4", "space_group": "C2/m", "property": "plasma frequency and Fermi velocity", "method": {"name": "r²SCAN", "program": "The DFT code and BoltzTraP2 26.3.1", "known_error": "In our tests on 28 metals, its plasma frequencies missed the measured ones by 13% in the median and were mostly too high, most of all in the magnets Fe and FeSn, at 1.7 and 2.6 times the measured."}, "notes": ["BoltzTraP2 interpolated the bands from 12651 irreducible k-points. The sums over the Fermi surface are at 300 K, without spin–orbit coupling. The plasma frequency is Drude's, unscreened. All electrons are taken to have one mean free path λ, which isn't calculated. Correlations that make electrons heavier are left out.", "These are the figures of the magnetic order that is given, and can change much with that order.", "The remaining notes are on the crystal's structure and ground state.", "r²SCAN can give a metal moments that are too large, or that the real one lacks, and can choose the wrong order."], "values": {"plasma_frequency_eV": 5.5, "rms_fermi_velocity_1e5_m_per_s": 7.64, "resistivity_times_mean_free_path_1e-16_ohm_m2": 13.1, "lowest_plasma_frequency_eV": 5.41, "highest_plasma_frequency_eV": 5.58, "resistivity_times_mean_free_path_along_best_axis_1e-16_ohm_m2": 12.7, "resistivity_times_mean_free_path_along_worst_axis_1e-16_ohm_m2": 13.9}, "structure": {"cell": {"a": 13.995, "b": 3.92, "c": 5.412, "beta": 105.06}, "sites": [["Mn", "2a", 0, 0, 0], ["Cu", "2c", 0, 0, 0.5], ["Cu", "4i", 0.1968, 0, 0.6068], ["Cu", "4i", 0.4013, 0, 0.1971], ["Au", "4i", 0.2006, 0, 0.1076], ["Au", "4i", 0.4033, 0, 0.6809]], "relaxed_in": "r²SCAN", "starting_structure": "a calculated one from the Alexandria database"}, "ground_state": {"method": "r²SCAN", "program": "dft", "energy_above_hull_meV_per_atom": 38, "magnetic_order": "antiferromagnetic"}, "notes_on_the_results": {"notes": ["The plasma frequency is 5.58 eV at 21° from the normal to the ab plane, 5.52 along b and 5.41 at 2° from [10−1], with a root mean square of 5.50. On their own k-mesh, these sums have 0.29 states per eV and atom at the Fermi level.", "The resistivity times λ is 12.7 × 10⁻¹⁶ Ω m² along b, 12.9 at 4° from c and 13.9 at 4° from the normal to the bc plane, with a harmonic mean of 13.1."]}, "run_times": {"this_property": ["r²SCAN single point with band energies, 93 runs (20 atoms, 400 k-points, spin-polarised): from 86 s (bands at 243 k-points) to 4.6 min (bands at 244 k-points) on 16 vCPUs, summing to 3.5 h.", "BoltzTraP2, band interpolation and Boltzmann transport, 4 runs (20 atoms, 18 bands): from 12 s (82 irreducible k-points) to 28 s (1,564 irreducible k-points) on 4 vCPUs (AMD EPYC), summing to 70 s.", "BoltzTraP2, band interpolation and Boltzmann transport, 2 runs (20 atoms, 18 bands): 69 s (4,591 irreducible k-points) and 9.1 min (12,651 irreducible k-points) on 32 vCPUs (AMD EPYC).", "Together these used 62 vCPU-hours."]}}